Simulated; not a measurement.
{"formula": "Cs2Sm2USe6", "space_group": "C2/m", "property": "altermagnetism and spin splitting", "method": {"name": "r²SCAN+rVV10", "program": "our DFT code", "known_error": "Its classing of a given order agreed with a second analysis for all 137 antiferromagnets in our tests, so it is as sure as the calculated order and structure."}, "notes": ["These values belong to the calculated collinear order, which may well not be the real one, and another order would have others.", "The class leaves out the moments of the 4f electrons that are held in the core, and so holds only while those have no order of their own.", "The values leave out spin–orbit coupling.", "The remaining notes are on the crystal's structure and ground state.", "Sm is calculated as trivalent, with its 4f electrons held in the core, so their moment and levels are left out. Its PAW file is pslibrary's, regenerated with an added f projector that was set by agreement with VASP.", "Sm's empty 4f level may really lie below the conduction band, and narrow the gap.", "A partly filled 5f shell has several states in r²SCAN, and a calculation can end in one that is up to 0.1 eV per atom above the lowest, with another gap and another ranking of the magnetic orders.", "The moments on uranium are the spins alone, without the orbital moment, which opposes the spin and is usually as large or larger. The real moments on uranium, and their order, may be quite different, or they may vanish.", "r²SCAN puts the filled 5f levels of uranium too high and the empty ones too low, so the real gap may be much wider than r²SCAN's.", "The ground state's values with spin–orbit coupling are our DFT code's without it, plus the changes that VASP finds in r²SCAN, since our DFT code can't add it with our PAW files that hold 4f electrons in the core.", "r²SCAN+rVV10 can choose the wrong magnetic order, or give one to a crystal that really has none."], "caution": "The crystal's structure or ground state is in some doubt; see the notes after the results.", "values": {"is_altermagnet_without_4f_moments": false, "largest_spin_moment_within_a_sphere_without_4f_moments_μB": 1.98}, "structure": {"cell": {"a": 7.299, "b": 12.629, "c": 8.842, "beta": 106.29}, "sites": [["Cs", "4g", 0, 0.1689, 0], ["Sm", "4h", 0, 0.3332, 0.5], ["U", "2c", 0, 0, 0.5], ["Se", "4i", 0.2617, 0, 0.3141], ["Se", "8j", 0.2265, 0.1626, 0.6867]], "relaxed_in": "r²SCAN+rVV10", "starting_structure": "a calculated one from the Alexandria database"}, "ground_state": {"method": "r²SCAN+rVV10", "program": "our DFT code", "energy_above_hull_meV_per_atom": 1, "magnetic_order_without_4f_moments": "antiferromagnetic", "kind_of_order_is_decided_in_this_method": false}, "notes_on_the_results": {"notes": ["In the calculated order, spins are opposed in 2/3 of the U–U pairs at 7.30 Å and in all at 8.84 Å. The real crystal's pattern can be another.", "It isn't an altermagnet, since a translation takes one spin's atoms to the other's, which makes the two spins' bands the same at every k-point. None of the orders that were searched is one.", "The remaining notes are on the crystal's structure and ground state.", "The magnetic order is undecided, since the lowest states are too close to rank with confidence. The spins lie 7.3 Å or more apart and hardly couple, so they would be paramagnetic at all but the lowest temperatures.", "The gap depends on the order: in r²SCAN+rVV10 and on the same k-points, another state, with a net moment of 2.0 μB per formula unit, has a gap that is 0.06 eV narrower."]}}